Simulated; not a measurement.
{"formula": "SrNH", "space_group": "Pnma", "property": "infrared spectrum", "method": {"name": "r²SCAN, from the harmonic vibrations at Γ and the Born charges", "program": "dft", "known_error": "In our tests of r²SCAN on 200 measured infrared and Raman lines of 41 crystals, half of the frequencies were within 1.6% and nine in ten within 7%, soft ones worst, but no intensity was compared with a measurement."}, "notes": ["By symmetry, the optical modes are 6Ag + 3B1g + 6B2g + 3B3g, seen in Raman spectra alone; 5B1u + 2B2u + 5B3u, seen in infrared spectra alone; and 3Au, seen in neither.", "Only a few kinds of bond are examined in naming a mode's motion, so it may also stretch others.", "The lines are at their harmonic, transverse frequencies. Stability away from Γ wasn't calculated. Intensities are areas, averaged over directions and for a mole of the formula as it's written. A relative one has the largest as 100, and is null where symmetry forbids the line. Brackets give the direction of the field that is absorbed. Only the main shares of the kinetic energy are given.", "Harmonic stretches of bonds to H lie several per cent above the real ones.", "The remaining notes are on the crystal's structure and ground state.", "The gap in r²SCAN is typically 20 to 30% too narrow, by our tests."], "caution": "The crystal's structure or ground state is in some doubt; see the notes after the results.", "structure": {"cell": {"a": 7.535, "b": 3.945, "c": 5.6}, "sites": [["Sr", "4c", 0.1472, 0.25, 0.1918], ["N", "4c", 0.1156, 0.25, 0.7371], ["H", "4c", 0.018, 0.25, 0.6084]], "relaxed_in": "r²SCAN", "starting_structure": "a calculated one from the Materials Project"}, "values": {"infrared_active_lines": 12, "strongest_line_cm-1": 152, "its_intensity_km_per_mol": 599, "total_intensity_km_per_mol": 1710, "highest_polar_longitudinal_frequency_cm-1": 3307, "lines": [{"frequency_cm-1": 85, "symmetry": "Ag", "relative_intensity": null, "raman_active": true, "kinetic_energy": "Sr 96%"}, {"frequency_cm-1": 87, "symmetry": "B3g", "relative_intensity": null, "raman_active": true, "kinetic_energy": "Sr 97%"}, {"frequency_cm-1": 104, "symmetry": "B1g", "relative_intensity": null, "raman_active": true, "kinetic_energy": "Sr 96%"}, {"frequency_cm-1": 105, "symmetry": "Au", "relative_intensity": null, "raman_active": false, "kinetic_energy": "Sr 96%"}, {"frequency_cm-1": 116, "symmetry": "B3u (∥ a)", "relative_intensity": 2, "raman_active": false, "kinetic_energy": "Sr 95%"}, {"frequency_cm-1": 123, "symmetry": "B1u (∥ c)", "relative_intensity": 77, "raman_active": false, "kinetic_energy": "N 70%, Sr 27%", "motion": "shifts NH groups"}, {"frequency_cm-1": 127, "symmetry": "Ag", "relative_intensity": null, "raman_active": true, "kinetic_energy": "Sr 99%"}, {"frequency_cm-1": 141, "symmetry": "B2g", "relative_intensity": null, "raman_active": true, "kinetic_energy": "Sr 96%"}, {"frequency_cm-1": 152, "symmetry": "B2u (∥ b)", "relative_intensity": 100, "raman_active": false, "kinetic_energy": "N 84%", "motion": "shifts NH groups"}, {"frequency_cm-1": 166, "symmetry": "B2g", "relative_intensity": null, "raman_active": true, "kinetic_energy": "Sr 91%"}, {"frequency_cm-1": 173, "symmetry": "B1u (∥ c)", "relative_intensity": 14, "raman_active": false, "kinetic_energy": "Sr 86%"}, {"frequency_cm-1": 188, "symmetry": "B3u (∥ a)", "relative_intensity": 52, "raman_active": false, "kinetic_energy": "N 86%", "motion": "shifts NH groups"}, {"frequency_cm-1": 200, "symmetry": "Ag", "relative_intensity": null, "raman_active": true, "kinetic_energy": "N 98%", "motion": "shifts NH groups"}, {"frequency_cm-1": 206, "symmetry": "Au", "relative_intensity": null, "raman_active": false, "kinetic_energy": "N 94%", "motion": "shifts NH groups"}, {"frequency_cm-1": 219, "symmetry": "B1g", "relative_intensity": null, "raman_active": true, "kinetic_energy": "N 98%", "motion": "shifts NH groups"}, {"frequency_cm-1": 249, "symmetry": "B3u (∥ a)", "relative_intensity": 18, "raman_active": false, "kinetic_energy": "N 90%", "motion": "shifts NH groups"}, {"frequency_cm-1": 260, "symmetry": "B3g", "relative_intensity": null, "raman_active": true, "kinetic_energy": "N 96%", "motion": "shifts NH groups"}, {"frequency_cm-1": 272, "symmetry": "Ag", "relative_intensity": null, "raman_active": true, "kinetic_energy": "N 91%", "motion": "shifts NH groups"}, {"frequency_cm-1": 308, "symmetry": "B2g", "relative_intensity": null, "raman_active": true, "kinetic_energy": "N 94%", "motion": "shifts NH groups"}, {"frequency_cm-1": 365, "symmetry": "B1u (∥ c)", "relative_intensity": 0, "raman_active": false, "kinetic_energy": "N 93%", "motion": "shifts NH groups"}, {"frequency_cm-1": 375, "symmetry": "B2g", "relative_intensity": null, "raman_active": true, "kinetic_energy": "N 87%", "motion": "shifts NH groups"}, {"frequency_cm-1": 427, "symmetry": "Au", "relative_intensity": null, "raman_active": false, "kinetic_energy": "H 96%", "motion": "turns NH groups"}, {"frequency_cm-1": 432, "symmetry": "B2u (∥ b)", "relative_intensity": 3, "raman_active": false, "kinetic_energy": "H 95%", "motion": "turns NH groups"}, {"frequency_cm-1": 616, "symmetry": "B1g", "relative_intensity": null, "raman_active": true, "kinetic_energy": "H 98%", "motion": "turns NH groups"}, {"frequency_cm-1": 634, "symmetry": "B3g", "relative_intensity": null, "raman_active": true, "kinetic_energy": "H 99%", "motion": "turns NH groups"}, {"frequency_cm-1": 704, "symmetry": "B2g", "relative_intensity": null, "raman_active": true, "kinetic_energy": "H 99%", "motion": "turns NH groups"}, {"frequency_cm-1": 725, "symmetry": "B1u (∥ c)", "relative_intensity": 1, "raman_active": false, "kinetic_energy": "H 94%", "motion": "turns NH groups"}, {"frequency_cm-1": 736, "symmetry": "Ag", "relative_intensity": null, "raman_active": true, "kinetic_energy": "H 99%", "motion": "turns NH groups"}, {"frequency_cm-1": 790, "symmetry": "B3u (∥ a)", "relative_intensity": 2, "raman_active": false, "kinetic_energy": "H 98%", "motion": "turns NH groups"}, {"frequency_cm-1": 3300, "symmetry": "B3u (∥ a)", "relative_intensity": 11, "raman_active": false, "kinetic_energy": "H 93%", "motion": "stretches N–H"}, {"frequency_cm-1": 3305, "symmetry": "B1u (∥ c)", "relative_intensity": 6, "raman_active": false, "kinetic_energy": "H 93%", "motion": "stretches N–H"}, {"frequency_cm-1": 3319, "symmetry": "Ag", "relative_intensity": null, "raman_active": true, "kinetic_energy": "H 93%", "motion": "stretches N–H"}, {"frequency_cm-1": 3323, "symmetry": "B2g", "relative_intensity": null, "raman_active": true, "kinetic_energy": "H 94%", "motion": "stretches N–H"}]}, "ground_state": {"method": "r²SCAN", "program": "dft", "energy_above_hull_meV_per_atom": 0, "magnetic_order": "none"}, "notes_on_the_results": {"notes": ["The Born charges, as means over directions and each element's atoms, are 2.35 for Sr, −2.35 for N and 0.01 for H. A line's dipole needn't follow from the mean Born charges, since their principal values run from −0.48 to 0.30 for H.", "The remaining notes are on the crystal's structure and ground state.", "Learned potentials relaxed some other structures of this formula and put them higher, and DFT didn't calculate them, so one may still be lower."]}, "run_times": {"this_property": ["r²SCAN DFPT Γ-point phonons, permittivity and Born charges with their ground state (12 atoms, 96 k-points, further k-points of its own for the field's response): 24 s on 16 vCPUs (AMD EPYC)."]}}